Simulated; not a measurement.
{"formula": "CuBr", "space_group": "Fm-3m", "property": "effective masses", "method": {"name": "r²SCAN without spin–orbit coupling or phonons, as the bare bands' conductivity masses, averaged over each edge's carriers at 300 K", "program": "The DFT code and BoltzTraP2 26.3.1"}, "notes": ["The distance to the next band is the least at one k-point, among the states within 0.1 eV of the edge.", "Spin–orbit coupling splits a degenerate valence top, and in our tests on nine cubic crystals made the holes' density-of-states mass 1.8 times lighter.", "The remaining notes are on the crystal's structure and ground state.", "Another structure of this formula, one from Alexandria in space group I4/m, lies 193 meV per atom below the crystal.", "r²SCAN binds monovalent Cu in halides too weakly against divalent Cu and the metal, by 0.3 to 0.5 eV for each Cu atom in our tests against measurement. So it makes the real CuCl, CuBr and CuI unstable, and halides with less Cu too stable.", "r²SCAN puts Cu's and Ag's filled d levels too high, so such a compound's gap is typically 1 to 2 eV too narrow, and can close."], "caution": "Some of these results are doubtful; see the notes after them.", "structure": {"cell": {"a": 5.353}, "sites": [["Cu", "4a", 0, 0, 0], ["Br", "4b", 0.5, 0.5, 0.5]], "relaxed_in": "r²SCAN", "starting_structure": "a calculated one from the Materials Project"}, "values": {"electron_mass_mₑ": 0.34, "electron_density_of_states_mass_mₑ": 0.72, "effective_density_of_conduction_states_at_300_K_per_cm3": 1.5e+19, "conduction_bottom_at": "X", "distance_to_the_next_conduction_band_eV": "over 5", "hole_mass_mₑ": 0.85, "hole_density_of_states_mass_mₑ": 6.8, "effective_density_of_valence_states_at_300_K_per_cm3": 4.5e+20, "valence_top_at": "L", "distance_to_the_next_valence_band_eV": 0.0}, "measured": ["Measured on CuBr (cubic (Td), F-43m): electron mass 0.25 m_e (single crystal).", "Measured on CuBr (zinc blende, F-43m): electron mass 0.21 m_e.", "Measured on CuBr (F-43m): hole mass 1.4 m_e (weighted average).", "Measured on CuBr (F-43m): hole mass 1.4 m_e.", "Measured on CuBr (F-43m): hole mass 1.4 m_e (from emission band temperature shift, exciton-electron collision emission)."], "ground_state": {"method": "r²SCAN", "program": "dft", "energy_above_hull_meV_per_atom": 199, "magnetic_order": "none"}, "notes_on_the_results": {"notes": ["Electrons, whose edge lies at X: 0.34 mₑ in all directions. Their density-of-states mass, with all bands and valleys, is 0.72 mₑ. At the edge's own wavevector, the next band lies 5.26 eV higher. Among the states within 0.1 eV of the edge, that vertical distance falls to about 5.20 eV.", "Two bands meet at the valence top, to within 5 meV.", "HSE06 puts the conduction bottom at Γ, so the electrons' masses may differ from these.", "The gap of these bands, 0.63 eV, is well under HSE06's with spin–orbit coupling, 1.96, so their edges may be other states than the real ones, or have other shapes.", "The remaining notes are on the crystal's structure and ground state.", "Another structure of this formula, a measured one (COD 9013929) in space group F-43m, lies 151 meV per atom below the crystal."], "on_the_method": {"known_error": "These bands' gap is far from HSE06's, which our tests don't cover, and a light band's mass can then be off by a factor of two or more."}}, "run_times": {"this_property": ["r²SCAN single point with band energies, 6 runs (2 atoms, 8×8×8 k-mesh): from 4 s (bands at 56 k-points) to 6 s (bands at 192 k-points) on 4 vCPUs (AMD EPYC), summing to 30 s.", "BoltzTraP2, band interpolation and Boltzmann transport (2 atoms, 3 bands, 634 irreducible k-points): 55 s on 4 vCPUs (AMD EPYC).", "Together these used 5.7 vCPU-minutes."]}}